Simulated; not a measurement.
{"material": "amorphous Zn₀.₈Tm₀.₂O₀.₉₄N₀.₁ on GaN", "family": "amorphous insulators on GaN and silicon carbide", "design": {"channel": "GaN", "host": "Zn", "guest": "Tm", "share": 0.2, "nitrogen": 0.1}, "what": "one cell of amorphous Zn₀.₈Tm₀.₂O₀.₉₄N₀.₁", "formula": "Tm13Zn52N7O61", "method": "Quenched from the melt with the learned potential PET-MAD, which also gave the vibrations, and relaxed with its cell in r²SCAN (our DFT code). The gap with vibrations is from one snapshot, so its difference from the gap at rest is noisy. A gap is at Γ. It passes over one filled level for every 20 anions, and up to as many empty ones that are spread over fewer than ten atoms. The optical permittivity is from r²SCAN in VASP.", "check_against_measurements": {"summary": "Barriers for holes were compared with 18 photoemission values from three groups, mostly of simple oxides on GaN. A change of insulator within one group's values was 0.63 eV off, against 1.03 eV for predicting no change, but among the metal oxides alone it was hardly better than predicting no change. Barriers for electrons failed the same check (1.6 eV off, no better than no change), and oxynitrides, the interface's own dipole and the other properties are unchecked.", "properties": {"barrier for holes": {"bar": "missed, with an error in a change of 0.63 eV, where 0.5 was allowed and predicting no change gives 1.03", "least_change_taken_as_resolved": "0.65 eV"}}, "failed": {"barrier for electrons": "an error in a change of 1.63 eV, against a bar of 0.50 and 1.60 for predicting no change"}}, "known_limit": "Against 12 measured cases on GaN and SiC, ten of this method's conduction edges were within about 0.8 eV, as often high as low. MgO's was about 3 eV too low, and that of an oxide of Al and Ti 1.5 eV too high. So a change in the barrier for electrons between insulators was no better than predicting none. Where our DFT code holds a lanthanide's 4f shell in the core, it uses pslibrary's PAW files with an added f projector. That projector was set by agreement with VASP, so a repeat in VASP isn't wholly independent.", "caveats": ["The learned potential treated Tm as Lu. DFT has Tm with its 4f shell in the core, so the edges leave out any 4f levels.", "By our own rule, a cell is partly crystallised if its cations' strongest Bragg peak is over half a perfect crystal's. Glassy ones have 0.15 to 0.4 of it, and some lie between.", "The hybrid's gaps of these glasses can miss those of real films by about 2 eV either way. Silica's is 9.9 eV against a measured 8.9 (Afanas'ev and Stesmans, 2000), and MgO's barriers on GaN are 2.3 eV for holes and 0.1 for electrons, against a measured 1.2 and 2.8 (Supardan and colleagues, 2019)."], "quench_ps": 15.3, "partly_crystallised": false, "density_g_cm3": 6.303, "optical_permittivity_zz": 4.288, "gap_ev": {"r2scan": 1.598, "hse06": 2.603, "dielectric_dependent_pbe0": 3.18, "dielectric_dependent_pbe0_with_vibrations": 3.051}, "cations": {"Tm": {"anions_around": 6.077, "median_bond_angstrom": 2.236}, "Zn": {"anions_around": 3.712, "median_bond_angstrom": 1.972}}, "largest_force_left_ev_angstrom": 0.03, "structure_from_learned_potential": {"lattice_angstrom": [[12.056, 0.0, 0.0], [0.0, 12.056, 0.0], [0.0, 0.0, 12.056]], "sites_fractional": [["Zn", 0.3885, 0.9775, 0.6274], ["Zn", 0.6928, 0.4808, 0.8408], ["Zn", 0.3332, 0.411, 0.3689], ["Zn", 0.1276, 0.7405, 0.7542], ["O", 0.9993, 0.7242, 0.2502], ["Tm", 0.6298, 0.9981, 0.6923], ["O", 0.9366, 0.6773, 0.0529], ["Tm", 0.7263, 0.1876, 0.4737], ["O", 0.0671, 0.6365, 0.4819], ["Zn", 0.6725, 0.606, 0.3213], ["O", 0.8188, 0.8616, 0.317], ["Tm", 0.9873, 0.2453, 0.3914], ["O", 0.744, 0.694, 0.1829], ["O", 0.8345, 0.5741, 0.3429], ["Zn", 0.2843, 0.0609, 0.9997], ["Zn", 0.0912, 0.0892, 0.8218], ["Tm", 0.2918, 0.4841, 0.6439], ["N", 0.0083, 0.9685, 0.1969], ["O", 0.398, 0.8369, 0.2751], ["O", 0.5986, 0.982, 0.8859], ["Zn", 0.8093, 0.4658, 0.4584], ["Tm", 0.5121, 0.4664, 0.114], ["N", 0.343, 0.9108, 0.9917], ["Zn", 0.1226, 0.0798, 0.1984], ["O", 0.5623, 0.4796, 0.938], ["O", 0.6456, 0.3502, 0.1838], ["Zn", 0.2776, 0.5649, 0.1623], ["Zn", 0.434, 0.6189, 0.4526], ["O", 0.1476, 0.4255, 0.5495], ["Zn", 0.8008, 0.3681, 0.2375], ["O", 0.096, 0.2471, 0.7576], ["O", 0.26, 0.2724, 0.3618], ["Zn", 0.3156, 0.9586, 0.3701], ["O", 0.1536, 0.5779, 0.7231], ["Zn", 0.6446, 0.7676, 0.5409], ["O", 0.5111, 0.088, 0.588], ["O", 0.9688, 0.7668, 0.7733], ["O", 0.9835, 0.2591, 0.0009], ["Zn", 0.8466, 0.3698, 0.9791], ["Zn", 0.2747, 0.735, 0.3052], ["O", 0.813, 0.3156, 0.3832], ["Tm", 0.9349, 0.1025, 0.0674], ["Zn", 0.3429, 0.2145, 0.2349], ["O", 0.9901, 0.0173, 0.9249], ["Zn", 0.5288, 0.1266, 0.932], ["Zn", 0.5231, 0.6044, 0.7148], ["Zn", 0.6905, 0.2429, 0.7781], ["O", 0.2443, 0.1426, 0.1299], ["O", 0.4104, 0.4666, 0.5003], ["O", 0.5647, 0.7049, 0.4171], ["Zn", 0.5383, 0.0376, 0.2209], ["Zn", 0.7141, 0.9531, 0.382], ["Zn", 0.8519, 0.5773, 0.1666], ["O", 0.7615, 0.0994, 0.0803], ["Tm", 0.7004, 0.7845, 0.8469], ["Zn", 0.089, 0.2859, 0.6041], ["Zn", 0.4921, 0.1281, 0.4356], ["O", 0.2477, 0.1133, 0.8566], ["Tm", 0.1183, 0.9701, 0.553], ["O", 0.1461, 0.5002, 0.091], ["O", 0.0051, 0.1985, 0.2197], ["Zn", 0.9061, 0.1178, 0.6189], ["O", 0.8795, 0.5047, 0.6062], ["O", 0.6388, 0.7002, 0.6878], ["Tm", 0.8738, 0.8192, 0.1481], ["O", 0.5545, 0.7407, 0.9448], ["O", 0.325, 0.6607, 0.5614], ["Zn", 0.868, 0.3689, 0.6938], ["O", 0.7846, 0.6193, 0.8366], ["O", 0.6386, 0.0871, 0.3451], ["Zn", 0.6313, 0.7259, 0.0814], ["Tm", 0.2098, 0.5284, 0.9078], ["O", 0.7765, 0.8451, 0.9974], ["Zn", 0.1237, 0.5073, 0.3974], ["Tm", 0.922, 0.719, 0.4104], ["O", 0.3633, 0.5404, 0.0311], ["O", 0.5642, 0.2726, 0.4646], ["O", 0.1493, 0.6982, 0.9166], ["Zn", 0.2628, 0.1939, 0.4978], ["O", 0.9237, 0.2768, 0.5796], ["N", 0.5344, 0.2273, 0.813], ["O", 0.4275, 0.3667, 0.2375], ["O", 0.9721, 0.8874, 0.4897], ["Zn", 0.2611, 0.2537, 0.787], ["Zn", 0.7965, 0.6308, 0.671], ["O", 0.5187, 0.1335, 0.0886], ["O", 0.6432, 0.4778, 0.423], ["O", 0.1995, 0.8353, 0.6507], ["O", 0.3129, 0.4044, 0.8172], ["O", 0.009, 0.0203, 0.6906], ["Zn", 0.9326, 0.9199, 0.8129], ["Zn", 0.3598, 0.7643, 0.6819], ["O", 0.6855, 0.9256, 0.5361], ["O", 0.4074, 0.0778, 0.3108], ["Zn", 0.8474, 0.8776, 0.5938], ["Zn", 0.6786, 0.969, 0.0293], ["Zn", 0.2352, 0.7972, 0.9997], ["Zn", 0.1011, 0.852, 0.2608], ["O", 0.7396, 0.1457, 0.6529], ["O", 0.0363, 0.4793, 0.8902], ["Zn", 0.0745, 0.6441, 0.1284], ["Zn", 0.4131, 0.8809, 0.1248], ["Zn", 0.4773, 0.379, 0.8349], ["O", 0.8736, 0.0958, 0.4387], ["O", 0.2925, 0.0332, 0.5222], ["O", 0.2141, 0.7306, 0.1491], ["Zn", 0.0239, 0.3277, 0.8658], ["O", 0.3206, 0.2743, 0.6301], ["Zn", 0.9366, 0.9788, 0.3486], ["O", 0.2751, 0.5672, 0.3246], ["Zn", 0.4559, 0.2085, 0.6759], ["Zn", 0.0416, 0.5407, 0.6136], ["O", 0.1002, 0.1527, 0.5024], ["Tm", 0.9576, 0.6358, 0.8896], ["Zn", 0.449, 0.8935, 0.873], ["Zn", 0.5682, 0.3611, 0.3297], ["N", 0.4675, 0.8787, 0.7157], ["Zn", 0.1899, 0.7397, 0.5105], ["O", 0.0399, 0.4025, 0.3195], ["N", 0.1948, 0.8548, 0.3909], ["Zn", 0.5408, 0.7697, 0.2727], ["O", 0.8058, 0.7247, 0.5447], ["Zn", 0.4573, 0.6174, 0.926], ["N", 0.7945, 0.3522, 0.8314], ["Tm", 0.0425, 0.3639, 0.1469], ["Zn", 0.5574, 0.4152, 0.5487], ["O", 0.5823, 0.8917, 0.1566], ["O", 0.3807, 0.6217, 0.7812], ["N", 0.8762, 0.4304, 0.1178], ["O", 0.5427, 0.6152, 0.1967], ["O", 0.782, 0.9066, 0.7418], ["O", 0.5699, 0.4519, 0.7041], ["Zn", 0.6579, 0.2055, 0.1274]]}, "structure_after_r2scan": {"lattice_angstrom": [[12.217, -0.2, -0.03], [-0.2, 12.158, 0.003], [-0.03, 0.003, 11.834]], "sites_fractional": [["Zn", 0.3876, 0.9765, 0.6318], ["Zn", 0.6894, 0.4778, 0.8378], ["Zn", 0.3335, 0.407, 0.3688], ["Zn", 0.1268, 0.7396, 0.7549], ["O", 0.0049, 0.7327, 0.252], ["Tm", 0.6312, 0.9923, 0.6931], ["O", 0.939, 0.6773, 0.0526], ["Tm", 0.7262, 0.1854, 0.4735], ["O", 0.0678, 0.6345, 0.4819], ["Zn", 0.6737, 0.6099, 0.3212], ["O", 0.8171, 0.8598, 0.3169], ["Tm", 0.9884, 0.2475, 0.3907], ["O", 0.7445, 0.6915, 0.1798], ["O", 0.8353, 0.5758, 0.3405], ["Zn", 0.2882, 0.0548, 0.9962], ["Zn", 0.0929, 0.0871, 0.824], ["Tm", 0.2908, 0.4839, 0.6441], ["N", 0.003, 0.9745, 0.1983], ["O", 0.3967, 0.8409, 0.2836], ["O", 0.5981, 0.9902, 0.8852], ["Zn", 0.8096, 0.4653, 0.4552], ["Tm", 0.5126, 0.4712, 0.114], ["N", 0.3493, 0.9095, 0.9903], ["Zn", 0.1205, 0.0867, 0.1976], ["O", 0.5613, 0.4848, 0.9367], ["O", 0.6441, 0.353, 0.1803], ["Zn", 0.2829, 0.5695, 0.1646], ["Zn", 0.4222, 0.6178, 0.4442], ["O", 0.1466, 0.4241, 0.5498], ["Zn", 0.7985, 0.3712, 0.2371], ["O", 0.1018, 0.2428, 0.7606], ["O", 0.2564, 0.2705, 0.3557], ["Zn", 0.3166, 0.9618, 0.3739], ["O", 0.1517, 0.5764, 0.7257], ["Zn", 0.6448, 0.7631, 0.5426], ["O", 0.5148, 0.0864, 0.5925], ["O", 0.9695, 0.7649, 0.7769], ["O", 0.9761, 0.2593, 0.9966], ["Zn", 0.8435, 0.3672, 0.9752], ["Zn", 0.265, 0.7433, 0.3051], ["O", 0.8153, 0.3149, 0.3839], ["Tm", 0.9295, 0.1047, 0.0671], ["Zn", 0.344, 0.2139, 0.231], ["O", 0.9904, 0.0165, 0.9277], ["Zn", 0.5234, 0.1264, 0.9287], ["Zn", 0.5205, 0.6048, 0.7122], ["Zn", 0.6826, 0.2403, 0.7772], ["O", 0.2463, 0.1379, 0.1253], ["O", 0.4099, 0.4667, 0.5011], ["O", 0.5616, 0.6982, 0.4196], ["Zn", 0.5376, 0.0407, 0.2201], ["Zn", 0.7097, 0.9474, 0.3758], ["Zn", 0.8471, 0.5769, 0.1609], ["O", 0.7568, 0.106, 0.0794], ["Tm", 0.7129, 0.7735, 0.8496], ["Zn", 0.0933, 0.2816, 0.6052], ["Zn", 0.4942, 0.1245, 0.4383], ["O", 0.2502, 0.1071, 0.8508], ["Tm", 0.1191, 0.9703, 0.5555], ["O", 0.1487, 0.5071, 0.0955], ["O", 0.0084, 0.2028, 0.2154], ["Zn", 0.906, 0.1159, 0.6191], ["O", 0.8796, 0.5019, 0.6059], ["O", 0.6411, 0.697, 0.6921], ["Tm", 0.877, 0.8188, 0.1483], ["O", 0.5592, 0.7452, 0.9423], ["O", 0.3202, 0.6587, 0.5606], ["Zn", 0.8671, 0.3635, 0.6926], ["O", 0.79, 0.6128, 0.8367], ["O", 0.6376, 0.0817, 0.3476], ["Zn", 0.6282, 0.7358, 0.0877], ["Tm", 0.213, 0.5288, 0.9101], ["O", 0.7757, 0.8528, 0.0022], ["Zn", 0.128, 0.5085, 0.3969], ["Tm", 0.9259, 0.7171, 0.4128], ["O", 0.3657, 0.5397, 0.0315], ["O", 0.5672, 0.271, 0.4655], ["O", 0.1496, 0.6957, 0.9182], ["Zn", 0.2621, 0.1934, 0.495], ["O", 0.9294, 0.2741, 0.5825], ["N", 0.528, 0.2336, 0.8138], ["O", 0.4285, 0.3663, 0.2376], ["O", 0.971, 0.8874, 0.4909], ["Zn", 0.2653, 0.2508, 0.788], ["Zn", 0.7974, 0.6258, 0.669], ["O", 0.5164, 0.136, 0.0891], ["O", 0.6459, 0.4764, 0.418], ["O", 0.1993, 0.8364, 0.653], ["O", 0.3112, 0.4038, 0.819], ["O", 0.0072, 0.0203, 0.6908], ["Zn", 0.9351, 0.9175, 0.8124], ["Zn", 0.3608, 0.7607, 0.6816], ["O", 0.6861, 0.9202, 0.5346], ["O", 0.4079, 0.0807, 0.3109], ["Zn", 0.8445, 0.8761, 0.5919], ["Zn", 0.6781, 0.9721, 0.0275], ["Zn", 0.2399, 0.7968, 0.9961], ["Zn", 0.0952, 0.8695, 0.2709], ["O", 0.741, 0.1424, 0.6561], ["O", 0.0403, 0.4731, 0.8984], ["Zn", 0.0776, 0.6499, 0.1311], ["Zn", 0.4117, 0.8817, 0.1297], ["Zn", 0.4738, 0.3821, 0.8342], ["O", 0.8721, 0.0977, 0.4403], ["O", 0.2931, 0.0368, 0.5279], ["O", 0.2231, 0.7264, 0.1466], ["Zn", 0.0262, 0.3257, 0.8612], ["O", 0.3215, 0.2754, 0.6281], ["Zn", 0.9307, 0.9808, 0.3517], ["O", 0.2815, 0.5721, 0.3299], ["Zn", 0.4554, 0.2098, 0.6708], ["Zn", 0.0416, 0.5351, 0.6133], ["O", 0.1003, 0.1513, 0.5006], ["Tm", 0.9633, 0.6277, 0.8891], ["Zn", 0.4581, 0.8876, 0.8738], ["Zn", 0.5679, 0.3571, 0.3278], ["N", 0.4687, 0.8748, 0.7118], ["Zn", 0.19, 0.7398, 0.5136], ["O", 0.0402, 0.4053, 0.3181], ["N", 0.1934, 0.8589, 0.3956], ["Zn", 0.5324, 0.7696, 0.2793], ["O", 0.8044, 0.7224, 0.5438], ["Zn", 0.4604, 0.6209, 0.9269], ["N", 0.7866, 0.3521, 0.8276], ["Tm", 0.0397, 0.3699, 0.1407], ["Zn", 0.5565, 0.418, 0.5448], ["O", 0.5799, 0.8919, 0.1605], ["O", 0.3804, 0.6182, 0.7814], ["N", 0.8749, 0.432, 0.1147], ["O", 0.5388, 0.6227, 0.1958], ["O", 0.7831, 0.9026, 0.7438], ["O", 0.5679, 0.4557, 0.7023], ["Zn", 0.656, 0.2119, 0.1185]]}, "run_times": ["r²SCAN and HSE06 on the channel's crystal in our DFT code (4 atoms): 11 s on 16 vCPUs (Intel Xeon).", "melt, quench and vibrations of the glass with PET-MAD, 6 runs (133 atoms): 1,304 to 1,911 s each on 4 vCPUs (Intel Xeon).", "r²SCAN relaxation of the glass in our DFT code, 6 runs (133 atoms): 238 to 992 s each on 16 vCPUs (AMD EPYC, Intel Xeon).", "levels of the glass in our DFT code, once with HSE06 and twice with dielectric-dependent PBE0, 6 runs (133 atoms): 801 to 1,155 s each on 16 vCPUs (Intel Xeon).", "melt and quench of the insulator on the channel with PET-MAD, 10 runs (310 atoms): 680 to 1,289 s each on 16 vCPUs (AMD EPYC, Intel Xeon).", "r²SCAN relaxation of the stack in our DFT code, 10 runs (400 atoms): 416 to 862 s each on 16 vCPUs (AMD EPYC, Intel Xeon)."]}